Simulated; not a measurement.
{"formula": "Sr2MgRhZn6", "space_group": "R-3m", "property": "electric field gradients and quadrupole couplings", "method": {"name": "r²SCAN", "program": "dft", "known_error": "In our tests on 74 crystals, 83 quadrupole couplings of various elements lay typically 10% from the measured ones, and within 25% four times in five, though small ones can be far off."}, "notes": ["The gradients are for atoms at rest. Vzz is the tensor's principal value of largest size. A coupling is the size of eQVzz/h, for the isotope's tabulated quadrupole moment Q (Stone, IAEA, INDC(NDS)-0833, 2021). A site's number counts its element's sites in the structure's order."], "structure": {"cell": {"a": 6.52, "c": 35.25}, "sites": [["Sr", "6c", 0, 0, 0.104], ["Sr", "6c", 0, 0, 0.2777], ["Mg", "6c", 0, 0, 0.4268], ["Rh", "3a", 0, 0, 0], ["Rh", "3b", 0, 0, 0.5], ["Zn", "18h", 0.1286, 0.8714, 0.1904], ["Zn", "18h", 0.1348, 0.8652, 0.6391]], "relaxed_in": "r²SCAN", "starting_structure": "a calculated one from the Alexandria database"}, "values": {"sites": {"Sr1": {"Vzz_1e21_V_per_m2": -3.97, "asymmetry": 0.0, "isotope": "87Sr", "quadrupole_coupling_size_MHz": 29.3, "highest_NQR_line_MHz": 4.89}, "Sr2": {"Vzz_1e21_V_per_m2": -2.67, "asymmetry": 0.0, "isotope": "87Sr", "quadrupole_coupling_size_MHz": 19.7, "highest_NQR_line_MHz": 3.28}, "Mg": {"Vzz_1e21_V_per_m2": -1.49, "asymmetry": 0.0, "isotope": "25Mg", "quadrupole_coupling_size_MHz": 7.19, "highest_NQR_line_MHz": 2.16}, "Rh1": {"Vzz_1e21_V_per_m2": 0.84, "asymmetry": 0.0}, "Rh2": {"Vzz_1e21_V_per_m2": 3.78, "asymmetry": 0.0}, "Zn1": {"Vzz_1e21_V_per_m2": -7.87, "asymmetry": 0.12, "Vzz_axis": "towards a neighbouring Rh", "isotope": "67Zn", "quadrupole_coupling_size_MHz": 23.2, "highest_NQR_line_MHz": 6.94}, "Zn2": {"Vzz_1e21_V_per_m2": -7.39, "asymmetry": 0.06, "Vzz_axis": "towards a neighbouring Rh", "isotope": "67Zn", "quadrupole_coupling_size_MHz": 21.8, "highest_NQR_line_MHz": 6.54}}}, "ground_state": {"method": "r²SCAN", "program": "dft", "energy_above_hull_meV_per_atom": 70, "magnetic_order": "none"}, "notes_on_the_results": {"notes": ["At Sr1, Sr2, Mg, Rh1 and Rh2, a coarser mesh of k-points may change the gradient by up to a quarter, or by 0.04 × 10²¹ V/m² where it is small."]}, "run_times": {"this_property": ["r²SCAN single point with electric field gradients, 2 runs (20 atoms): 25 s (256 k-points) and 39 s (500 k-points) on 16 vCPUs (Intel Xeon)."]}}